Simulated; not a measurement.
{"formula": "Na2W2O7", "space_group": "Cmc2_1", "property": "large polarons", "method": {"name": "r²SCAN, by Fröhlich's model and Feynman's solution of it, from the band masses, the Born charges and the vibrations at Γ", "program": "dft", "known_error": "In our tests on six simple semiconductors and halides, the electrons' coupling lay within 20% of the value that follows from measurements in five (listed by Devreese, arXiv:cond-mat/0004497) and was half of it in CuCl (whose measured phonon we took from memory), and holes, edges of d or f bands and compounds of Pb, Bi or Po weren't tested."}, "notes": ["Spin–orbit coupling is left out. Where an edge is made of the levels of W, other than s levels, it can change that carrier's mass severalfold, and the other values change with the mass.", "Masses are in electron masses, at the polar phonons' energy from each band edge, and α is the Fröhlich coupling. The model leaves out short-range forces, which can trap a carrier whatever its α.", "Here k is in the reciprocal vectors of the cell that is given.", "The remaining notes are on the crystal's structure and ground state.", "A real form can lie above another if it is made at high pressure or temperature. DFT can also misrank two forms, as r²SCAN puts rutile above anatase, and hcp Co above bcc.", "The gap in r²SCAN is typically 20 to 30% too narrow, by our tests."], "values": {"electron_frohlich_coupling": 4.85, "electron_polaron_binding_meV": 323, "electron_polaron_mass_m_e": null, "hole_frohlich_coupling": null, "hole_polaron_binding_meV": null, "hole_polaron_mass_m_e": null, "mean_longitudinal_polar_phonon_meV": 65}, "structure": {"cell": {"a": 3.797, "b": 26.664, "c": 5.458}, "sites": [["Na", "4a", 0, 0.0505, 0], ["Na", "4a", 0, 0.2149, 0.4523], ["W", "4a", 0, 0.3405, 0.478], ["W", "4a", 0, 0.4447, 1.0033], ["O", "4a", 0, 0.0476, 0.526], ["O", "4a", 0, 0.147, 1.0024], ["O", "4a", 0, 0.29, 0.6891], ["O", "4a", 0, 0.3064, 0.206], ["O", "4a", 0, 0.3915, 0.809], ["O", "4a", 0, 0.4101, 0.3057], ["O", "4a", 0, 0.4911, 0.7428]], "relaxed_in": "r²SCAN", "starting_structure": "a calculated one from the Materials Project"}, "ground_state": {"method": "r²SCAN", "program": "dft", "energy_above_hull_meV_per_atom": 9, "magnetic_order": "none"}, "notes_on_the_results": {"notes": ["ε∞ is 4.30 and ε₀ is 93.7, and 1/ε∞ − 1/ε₀, as a mean over directions, is 0.216. The longitudinal polar modes that screen most lie between 27 and 117 meV. One mean stands for them only roughly.", "Electrons, at Γ: the conductivity mass is 1.9, and α uses ⟨√m⟩² = 2.0. Summed over the polar modes, α is 4.85, and with a mean phonon of 62 meV the length √(ħ/2mω) is 5.5 Å. The polaron is bound by 323 meV, and its mass is 9.2. With the band's anisotropy, the coupling adds to the polaron's mass, to first order, as α = 6.06 would in a round band. By direction and band, the masses run from about 0.76 to 6.1 or more, so one mass stands for them only roughly. The polaron's mass counts as no value, since at so strong a coupling it rises steeply with any error in α, and the carrier may trap itself.", "Holes, at a point near k = (0.5, 0, 0.14): by our interpolation, one of their bands is flat, or curves the other way, in some direction, so no mass is given, and the model isn't applied.", "Each band within 0.12 eV of an edge is calculated out to 0.4 Å⁻¹ from it, and interpolated smoothly between the calculated directions. The conductivity mass is from the carriers' mean squared speed in those bands, by Boltzmann's weights. Their kT is set to two fifths of the phonons' energy, so that a parabolic band's current would be carried at that energy.", "For the coupling and the range of masses, a band is taken as a parabola in each direction, which understates α and the polaron's mass where it flattens further out. Where it doesn't reach the phonons' energy, the parabola is fitted where it comes nearest to that, and is rough. In the coupling, a split-off band counts by its Boltzmann factor at 300 K, or is left out if it's over 0.04 eV away and flat in some direction. A polaron's mass is the conductivity mass times the factor that Feynman's whole solution gives for the ellipsoid that best fits its band.", "The remaining notes are on the crystal's structure and ground state.", "The crystal lies 9 meV per atom above another structure of this formula, a measured one (COD 2106575) in space group Cmce."]}, "run_times": {"this_property": ["r²SCAN DFPT Γ-point phonons, permittivity and Born charges with their ground state (22 atoms, 80 k-points, further k-points of its own for the field's response): 9.7 min on 4 vCPUs (Intel Xeon 6975P-C).", "r²SCAN single point with band energies, 2 runs (22 atoms, 48 k-points): 14 s (bands at 56 k-points) and 16 s (bands at 197 k-points) on 16 vCPUs (AMD EPYC).", "r²SCAN single point with band energies (22 atoms, 48 k-points, bands at 1 k-point): 19 s on 4 vCPUs (AMD EPYC).", "r²SCAN single point with band energies (22 atoms, 48 k-points, bands at 197 k-points): 7.8 min on 4 vCPUs (Intel Xeon).", "Together these used 79 vCPU-minutes."]}}